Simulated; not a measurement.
{"material": "amorphous Ta₀.₆Al₀.₄O₂.₁ on SiGe", "family": "amorphous insulators on silicon, germanium and other cubic channels", "design": {"channel": "SiGe", "host": "Ta", "guest": "Al", "share": 0.4, "nitrogen": 0}, "what": "one periodic stack of amorphous Ta₀.₆Al₀.₄O₂.₁ and SiGe(001), with two interfaces", "formula": "Al16Ta24Ge44O100Si44", "method": "A stack is periodic, with two abrupt interfaces on SiGe(001), and has no native oxide, interlayer, hydrogen or fixed charge. The insulator has just enough extra anions to take the electrons of the faces' cut bonds. The channel is an unstrained, ordered cell of eight atoms, and not a random alloy. The insulator was melted and quenched between the faces by the learned potential PET-MAD, with every mass set to 25 u, under restraints that keep the channel whole, its back bonds free of anions, the anions apart and the film unpolarised. Then r²SCAN relaxed it for up to about eight steps at one k-point, with the channel's inner planes held, and lined up the two sides by the potentials at their atoms. The insulator's edges are medians over 6 cells of the glass alone, which PET-MAD quenched and r²SCAN relaxed. They are from PBE0 with 1/ε∞ of exact exchange, in one snapshot of PET-MAD's zero-point and 300 K vibrations. The channel's edges are HSE06's at r²SCAN's lattice, with the valence edge raised as spin–orbit coupling raises r²SCAN's. The code is our DFT code, but for the channel's lattice and spin–orbit shift and the glass's ε∞, which are VASP's.", "check_against_measurements": {"summary": "This method failed its check, against internal photoemission from one group on 12 channels and photoemission from seven groups on silicon. Between channels, a change in the insulator's conduction edge over the channel's valence edge was 0.68 eV off (root mean square), where 0.5 was allowed and predicting no change gives 0.70. A change of insulator was 0.69 eV off for electrons, against 0.64, and 0.87 for holes, against 0.92. Without silica, both were about twice as far off as predicting no change. Against internal photoemission, the conduction edges of insulators other than silica lay 0.5 eV too low on silicon, on average, and 0.5 eV too high on germanium. Barriers for holes were 0.7 eV too high on average, and Al₂O₃'s and HfO₂'s on silicon 0.9 to 2.3 eV too high. Nine of the alloy channels weren't compared, SiGe among them. The channel's gap, which the barrier for electrons subtracts, is unchecked, as are the density, the permittivity and the bonds.", "properties": {}}, "caveats": ["The potential feels no long-range field, and it sets where the ions near the interface end up, and so the interface's dipole. Melting eight pairs again in r²SCAN moved their mean barriers by up to 0.7 eV, and the standard errors leave that out.", "A stack has a gap if r²SCAN gives it over 0.3 eV at its one k-point. The others are averaged in, and the mean is unsound if they are the majority.", "By our own rule, a cell is partly crystallised if its cations' strongest Bragg peak is over half a perfect crystal's. Glassy ones have 0.15 to 0.4 of it, and some lie between.", "The hybrid's gaps of these glasses can miss those of real films by about 2 eV either way. Silica's is 9.9 eV against a measured 8.9 (Afanas'ev and Stesmans, 2000)."], "this_stack": {"electron_barrier_ev": 2.072, "hole_barrier_ev": 3.416, "r2scan_gap_at_one_k_point_ev": 1.229}, "mean_of_all_stacks": {"electron_barrier_ev": 1.438, "hole_barrier_ev": 4.049, "percent_with_a_gap": 100.0}, "partly_crystallised": false, "strongest_bragg_peak_of_the_cations": 0.228, "mean_atom_of_the_channel_faces": {"bonds_to_insulator_anions": 2.0, "bonds_to_insulator_cations": 0.0, "bonds_along_the_face": 0.0, "share_with_under_four_bonds": 0.062}, "largest_force_left_ev_angstrom": 0.119, "quench_ps": 13.8, "structure_from_learned_potential": {"lattice_angstrom": [[11.106, 0.0, 0.0], [0.0, 11.106, 0.0], [0.0, 0.0, 33.162]], "sites_fractional": [["Si", 0.9849, 0.9881, 0.4162], ["Ge", 0.2605, 0.2794, 0.431], ["Si", 0.0138, 0.495, 0.4174], ["Ge", 0.2151, 0.7198, 0.4228], ["Si", 0.5172, 0.9959, 0.4142], ["Ge", 0.7351, 0.2185, 0.4173], ["Si", 0.491, 0.4785, 0.4392], ["Ge", 0.774, 0.7845, 0.4161], ["Si", 0.1289, 0.3678, 0.3762], ["Ge", 0.3748, 0.1305, 0.3824], ["Si", 0.1198, 0.8712, 0.3782], ["Ge", 0.3739, 0.6235, 0.3788], ["Si", 0.6073, 0.383, 0.3831], ["Ge", 0.8808, 0.1203, 0.3725], ["Si", 0.6283, 0.8767, 0.3707], ["Ge", 0.8793, 0.6183, 0.3786], ["Si", 0.0052, 0.2513, 0.3344], ["Ge", 0.2487, 0.0022, 0.3381], ["Si", 0.0007, 0.7476, 0.3356], ["Ge", 0.2468, 0.4999, 0.335], ["Si", 0.5018, 0.2493, 0.3376], ["Ge", 0.7495, 0.0024, 0.3312], ["Si", 0.5003, 0.7464, 0.3352], ["Ge", 0.741, 0.4981, 0.338], ["Si", 0.1223, 0.125, 0.293], ["Ge", 0.3778, 0.375, 0.293], ["Si", 0.1223, 0.625, 0.293], ["Ge", 0.3778, 0.875, 0.293], ["Si", 0.6223, 0.125, 0.293], ["Ge", 0.8778, 0.375, 0.293], ["Si", 0.6223, 0.625, 0.293], ["Ge", 0.8778, 0.875, 0.293], ["Si", 0.0027, 0.0, 0.2512], ["Ge", 0.2472, 0.25, 0.2512], ["Si", 0.0027, 0.5, 0.2512], ["Ge", 0.2472, 0.75, 0.2512], ["Si", 0.5027, 0.0, 0.2512], ["Ge", 0.7472, 0.25, 0.2512], ["Si", 0.5027, 0.5, 0.2512], ["Ge", 0.7472, 0.75, 0.2512], ["Si", 0.1223, 0.375, 0.2093], ["Ge", 0.3778, 0.125, 0.2093], ["Si", 0.1223, 0.875, 0.2093], ["Ge", 0.3778, 0.625, 0.2093], ["Si", 0.6223, 0.375, 0.2093], ["Ge", 0.8778, 0.125, 0.2093], ["Si", 0.6223, 0.875, 0.2093], ["Ge", 0.8778, 0.625, 0.2093], ["Si", 0.0027, 0.25, 0.1675], ["Ge", 0.2472, 0.0, 0.1675], ["Si", 0.0027, 0.75, 0.1675], ["Ge", 0.2472, 0.5, 0.1675], ["Si", 0.5027, 0.25, 0.1675], ["Ge", 0.7472, 0.0, 0.1675], ["Si", 0.5027, 0.75, 0.1675], ["Ge", 0.7472, 0.5, 0.1675], ["Si", 0.1223, 0.125, 0.1256], ["Ge", 0.3778, 0.375, 0.1256], ["Si", 0.1223, 0.625, 0.1256], ["Ge", 0.3778, 0.875, 0.1256], ["Si", 0.6223, 0.125, 0.1256], ["Ge", 0.8778, 0.375, 0.1256], ["Si", 0.6223, 0.625, 0.1256], ["Ge", 0.8778, 0.875, 0.1256], ["Si", 0.0105, 0.9982, 0.0839], ["Ge", 0.2496, 0.2448, 0.0821], ["Si", 0.0073, 0.4991, 0.0828], ["Ge", 0.2483, 0.7458, 0.0812], ["Si", 0.5062, 0.9972, 0.0847], ["Ge", 0.7468, 0.2486, 0.0844], ["Si", 0.5057, 0.5008, 0.0817], ["Ge", 0.7508, 0.7401, 0.0832], ["Si", 0.1225, 0.3711, 0.0404], ["Ge", 0.3895, 0.1206, 0.0417], ["Si", 0.1254, 0.8751, 0.0389], ["Ge", 0.3829, 0.625, 0.0379], ["Si", 0.6281, 0.3718, 0.0405], ["Ge", 0.8873, 0.1298, 0.0463], ["Si", 0.618, 0.8637, 0.0445], ["Ge", 0.8884, 0.6235, 0.0393], ["Si", 0.9852, 0.261, 0.9998], ["Ge", 0.2788, 0.9823, 0.9982], ["Si", 0.9781, 0.7774, 0.9978], ["Ge", 0.2721, 0.472, 0.9977], ["Si", 0.4889, 0.2639, 0.9997], ["Ge", 0.77, 0.9793, 0.0127], ["Si", 0.4858, 0.7713, 0.9966], ["Ge", 0.7807, 0.4721, 0.9987], ["Ta", 0.0645, 0.2782, 0.7378], ["O", 0.8728, 0.8912, 0.7305], ["O", 0.2441, 0.4912, 0.9462], ["O", 0.3905, 0.9609, 0.6583], ["O", 0.0226, 0.9664, 0.9105], ["Ta", 0.0868, 0.1516, 0.6533], ["O", 0.4743, 0.4974, 0.9187], ["O", 0.7748, 0.0406, 0.8404], ["Al", 0.7235, 0.8069, 0.6138], ["O", 0.7079, 0.0526, 0.971], ["Al", 0.8099, 0.7695, 0.7582], ["O", 0.6863, 0.5561, 0.7909], ["Ta", 0.5762, 0.4515, 0.7568], ["O", 0.1844, 0.2733, 0.7774], ["O", 0.5863, 0.4182, 0.5588], ["O", 0.0701, 0.7378, 0.7842], ["O", 0.7958, 0.1763, 0.4684], ["O", 0.0166, 0.737, 0.9531], ["O", 0.8771, 0.9008, 0.4349], ["O", 0.9532, 0.4235, 0.4539], ["Ta", 0.8321, 0.8571, 0.5135], ["O", 0.2221, 0.7494, 0.4743], ["Al", 0.0872, 0.4806, 0.6687], ["Ta", 0.6548, 0.1342, 0.9253], ["O", 0.6601, 0.9617, 0.5149], ["O", 0.457, 0.836, 0.5252], ["O", 0.8717, 0.8755, 0.9896], ["O", 0.4406, 0.2964, 0.5982], ["O", 0.8982, 0.0088, 0.5169], ["O", 0.1551, 0.7242, 0.5558], ["O", 0.5364, 0.2183, 0.9557], ["O", 0.6787, 0.5097, 0.8711], ["O", 0.6255, 0.9843, 0.8987], ["O", 0.8889, 0.6379, 0.7405], ["O", 0.3338, 0.7512, 0.6171], ["Ta", 0.9522, 0.4253, 0.5158], ["O", 0.2441, 0.0459, 0.951], ["O", 0.5904, 0.3029, 0.7293], ["Ta", 0.3355, 0.9997, 0.7096], ["O", 0.6155, 0.0925, 0.4365], ["O", 0.4835, 0.5305, 0.6338], ["O", 0.3339, 0.8308, 0.7253], ["O", 0.8293, 0.8115, 0.8112], ["O", 0.1107, 0.5642, 0.7128], ["O", 0.0649, 0.9502, 0.821], ["O", 0.7974, 0.4842, 0.5117], ["Al", 0.0036, 0.5724, 0.8653], ["O", 0.3861, 0.8692, 0.9827], ["O", 0.3471, 0.5327, 0.5647], ["O", 0.2219, 0.0958, 0.8688], ["O", 0.7209, 0.6694, 0.6388], ["Ta", 0.6944, 0.1882, 0.8284], ["O", 0.6734, 0.3464, 0.7999], ["O", 0.3153, 0.3763, 0.8534], ["O", 0.0745, 0.5372, 0.5148], ["O", 0.9298, 0.236, 0.6451], ["O", 0.0061, 0.7342, 0.8677], ["Ta", 0.708, 0.8877, 0.8591], ["O", 0.5939, 0.73, 0.8759], ["O", 0.5785, 0.428, 0.4728], ["O", 0.4793, 0.6274, 0.4485], ["O", 0.7722, 0.9083, 0.6506], ["Al", 0.9631, 0.8183, 0.9114], ["O", 0.5732, 0.8471, 0.5998], ["O", 0.7957, 0.8155, 0.5658], ["O", 0.8365, 0.2939, 0.8414], ["O", 0.6993, 0.4347, 0.6394], ["O", 0.8908, 0.3614, 0.9817], ["Ta", 0.0553, 0.5826, 0.7659], ["Al", 0.4599, 0.4506, 0.589], ["Al", 0.8631, 0.5055, 0.7122], ["O", 0.1488, 0.5395, 0.8763], ["Al", 0.9873, 0.8134, 0.821], ["O", 0.5113, 0.5789, 0.7206], ["O", 0.9203, 0.4139, 0.5762], ["O", 0.3613, 0.4157, 0.4338], ["Ta", 0.3022, 0.4994, 0.8909], ["O", 0.7136, 0.7798, 0.4681], ["O", 0.7214, 0.1046, 0.7], ["Ta", 0.5718, 0.2269, 0.5721], ["O", 0.5253, 0.7478, 0.6737], ["O", 0.9945, 0.2615, 0.5137], ["O", 0.603, 0.1229, 0.7857], ["O", 0.5196, 0.9566, 0.73], ["O", 0.8109, 0.8233, 0.8983], ["O", 0.156, 0.541, 0.6272], ["O", 0.4211, 0.1537, 0.7113], ["O", 0.1586, 0.1529, 0.6073], ["O", 0.927, 0.4708, 0.6647], ["Ta", 0.6037, 0.5949, 0.9171], ["Al", 0.6634, 0.1019, 0.489], ["O", 0.5202, 0.0682, 0.5767], ["O", 0.036, 0.0757, 0.4508], ["Ta", 0.4986, 0.7697, 0.7311], ["Al", 0.4528, 0.8344, 0.6357], ["Ta", 0.2242, 0.9938, 0.8232], ["O", 0.285, 0.0313, 0.7737], ["O", 0.66, 0.7704, 0.7455], ["Al", 0.9451, 0.1358, 0.489], ["O", 0.7191, 0.5285, 0.953], ["O", 0.4484, 0.7013, 0.7853], ["Al", 0.2829, 0.3862, 0.8004], ["Al", 0.1069, 0.6925, 0.5066], ["O", 0.972, 0.1482, 0.7284], ["O", 0.5523, 0.7108, 0.9585], ["Ta", 0.5776, 0.1288, 0.7296], ["O", 0.4858, 0.8891, 0.4456], ["O", 0.3788, 0.3538, 0.9927], ["O", 0.589, 0.2094, 0.516], ["O", 0.4276, 0.4175, 0.7799], ["Ta", 0.8356, 0.3533, 0.6198], ["O", 0.7086, 0.495, 0.7119], ["O", 0.1939, 0.0832, 0.6943], ["O", 0.7287, 0.2359, 0.5954], ["O", 0.5948, 0.2055, 0.8711], ["O", 0.5991, 0.6412, 0.5192], ["Ta", 0.7777, 0.4672, 0.8291], ["Ta", 0.2447, 0.6367, 0.5915], ["O", 0.9931, 0.0066, 0.6573], ["Ta", 0.115, 0.1017, 0.9167], ["O", 0.7932, 0.2236, 0.9176], ["Al", 0.5483, 0.9309, 0.5547], ["Ta", 0.8527, 0.9956, 0.6886], ["O", 0.0397, 0.2362, 0.8931], ["Ta", 0.5365, 0.7552, 0.4842], ["O", 0.3729, 0.6364, 0.866], ["O", 0.9356, 0.5466, 0.8158], ["O", 0.9547, 0.4091, 0.7471], ["O", 0.1815, 0.5055, 0.7915], ["Ta", 0.4544, 0.7609, 0.8363], ["O", 0.1224, 0.3235, 0.6851], ["Al", 0.6429, 0.4889, 0.5162], ["O", 0.3195, 0.8657, 0.8417], ["O", 0.9632, 0.7633, 0.5017], ["O", 0.9029, 0.4672, 0.8855], ["O", 0.5698, 0.8839, 0.8234], ["O", 0.0504, 0.1738, 0.9681], ["Al", 0.9035, 0.3091, 0.8913], ["O", 0.102, 0.6046, 0.4307], ["Ta", 0.6135, 0.5696, 0.6656]]}, "structure_after_r2scan": {"lattice_angstrom": [[11.106, 0.0, 0.0], [0.0, 11.106, 0.0], [0.0, 0.0, 33.162]], "sites_fractional": [["Si", 0.9814, 0.9948, 0.4159], ["Ge", 0.273, 0.3051, 0.427], ["Si", 0.0071, 0.4995, 0.4154], ["Ge", 0.2019, 0.726, 0.4236], ["Si", 0.5126, 0.0062, 0.4149], ["Ge", 0.7361, 0.2189, 0.4167], ["Si", 0.5118, 0.4992, 0.4321], ["Ge", 0.7705, 0.7933, 0.4168], ["Si", 0.1211, 0.3677, 0.376], ["Ge", 0.3705, 0.1396, 0.3825], ["Si", 0.1173, 0.8772, 0.3785], ["Ge", 0.3461, 0.6212, 0.3789], ["Si", 0.623, 0.3839, 0.3821], ["Ge", 0.8761, 0.1203, 0.3715], ["Si", 0.6202, 0.8793, 0.3725], ["Ge", 0.8742, 0.627, 0.3791], ["Si", 0.0021, 0.2501, 0.3335], ["Ge", 0.2502, 0.0046, 0.3376], ["Si", 0.0006, 0.7504, 0.3356], ["Ge", 0.2368, 0.4933, 0.3327], ["Si", 0.5038, 0.2508, 0.3379], ["Ge", 0.7453, 0.9979, 0.3311], ["Si", 0.4966, 0.7408, 0.3367], ["Ge", 0.7466, 0.501, 0.3363], ["Si", 0.1223, 0.125, 0.293], ["Ge", 0.3778, 0.375, 0.293], ["Si", 0.1223, 0.625, 0.293], ["Ge", 0.3778, 0.875, 0.293], ["Si", 0.6223, 0.125, 0.293], ["Ge", 0.8778, 0.375, 0.293], ["Si", 0.6223, 0.625, 0.293], ["Ge", 0.8778, 0.875, 0.293], ["Si", 0.0027, 0.0, 0.2512], ["Ge", 0.2472, 0.25, 0.2512], ["Si", 0.0027, 0.5, 0.2512], ["Ge", 0.2472, 0.75, 0.2512], ["Si", 0.5027, 0.0, 0.2512], ["Ge", 0.7472, 0.25, 0.2512], ["Si", 0.5027, 0.5, 0.2512], ["Ge", 0.7472, 0.75, 0.2512], ["Si", 0.1223, 0.375, 0.2093], ["Ge", 0.3778, 0.125, 0.2093], ["Si", 0.1223, 0.875, 0.2093], ["Ge", 0.3778, 0.625, 0.2093], ["Si", 0.6223, 0.375, 0.2093], ["Ge", 0.8778, 0.125, 0.2093], ["Si", 0.6223, 0.875, 0.2093], ["Ge", 0.8778, 0.625, 0.2093], ["Si", 0.0027, 0.25, 0.1675], ["Ge", 0.2472, 0.0, 0.1675], ["Si", 0.0027, 0.75, 0.1675], ["Ge", 0.2472, 0.5, 0.1675], ["Si", 0.5027, 0.25, 0.1675], ["Ge", 0.7472, 0.0, 0.1675], ["Si", 0.5027, 0.75, 0.1675], ["Ge", 0.7472, 0.5, 0.1675], ["Si", 0.1223, 0.125, 0.1256], ["Ge", 0.3778, 0.375, 0.1256], ["Si", 0.1223, 0.625, 0.1256], ["Ge", 0.3778, 0.875, 0.1256], ["Si", 0.6223, 0.125, 0.1256], ["Ge", 0.8778, 0.375, 0.1256], ["Si", 0.6223, 0.625, 0.1256], ["Ge", 0.8778, 0.875, 0.1256], ["Si", 0.0082, 0.0003, 0.0842], ["Ge", 0.249, 0.2467, 0.0828], ["Si", 0.0056, 0.5012, 0.0832], ["Ge", 0.2477, 0.7472, 0.0818], ["Si", 0.5054, 0.9981, 0.0851], ["Ge", 0.7455, 0.25, 0.0849], ["Si", 0.5046, 0.5023, 0.082], ["Ge", 0.7495, 0.7425, 0.0833], ["Si", 0.1224, 0.3743, 0.0413], ["Ge", 0.3886, 0.1231, 0.0424], ["Si", 0.1245, 0.8774, 0.0395], ["Ge", 0.3822, 0.6272, 0.0379], ["Si", 0.627, 0.3738, 0.0406], ["Ge", 0.8849, 0.1323, 0.0461], ["Si", 0.6181, 0.8676, 0.044], ["Ge", 0.8875, 0.627, 0.0393], ["Si", 0.9837, 0.2672, 0.0016], ["Ge", 0.277, 0.9854, 1.0], ["Si", 0.9783, 0.7814, 0.9984], ["Ge", 0.2704, 0.4744, 0.9987], ["Si", 0.4857, 0.2681, 0.0009], ["Ge", 0.7692, 0.9826, 0.0121], ["Si", 0.4833, 0.7763, 0.9976], ["Ge", 0.7788, 0.4762, 0.9999], ["Ta", 0.0784, 0.2729, 0.7365], ["O", 0.8786, 0.8971, 0.7309], ["O", 0.2426, 0.4945, 0.9468], ["O", 0.371, 0.9727, 0.6621], ["O", 0.0262, 0.9747, 0.9118], ["Ta", 0.0951, 0.1655, 0.6529], ["O", 0.4766, 0.4995, 0.9214], ["O", 0.7813, 0.0506, 0.8417], ["Al", 0.7207, 0.828, 0.6173], ["O", 0.7128, 0.0554, 0.9689], ["Al", 0.8121, 0.7761, 0.7589], ["O", 0.6898, 0.5682, 0.7927], ["Ta", 0.5815, 0.4641, 0.7588], ["O", 0.1882, 0.2833, 0.7791], ["O", 0.5779, 0.4258, 0.5603], ["O", 0.0725, 0.7453, 0.7848], ["O", 0.7947, 0.1829, 0.468], ["O", 0.019, 0.7425, 0.9536], ["O", 0.8744, 0.908, 0.4354], ["O", 0.9459, 0.4239, 0.4513], ["Ta", 0.8276, 0.8707, 0.5159], ["O", 0.2129, 0.7524, 0.4753], ["Al", 0.087, 0.4912, 0.6698], ["Ta", 0.6544, 0.1437, 0.9259], ["O", 0.6579, 0.976, 0.5162], ["O", 0.4637, 0.8405, 0.5266], ["O", 0.8717, 0.8785, 0.9896], ["O", 0.4436, 0.3064, 0.6041], ["O", 0.8969, 0.0206, 0.5185], ["O", 0.1508, 0.7264, 0.5562], ["O", 0.5347, 0.2208, 0.9572], ["O", 0.6793, 0.5161, 0.8723], ["O", 0.6249, 0.9939, 0.8979], ["O", 0.8906, 0.6425, 0.7418], ["O", 0.3323, 0.7657, 0.6168], ["Ta", 0.9349, 0.4299, 0.5121], ["O", 0.2441, 0.0538, 0.953], ["O", 0.5931, 0.3151, 0.7306], ["Ta", 0.3344, 0.0208, 0.7144], ["O", 0.611, 0.1043, 0.4373], ["O", 0.4835, 0.5457, 0.636], ["O", 0.3345, 0.8511, 0.7314], ["O", 0.8344, 0.8206, 0.8114], ["O", 0.1129, 0.5801, 0.7124], ["O", 0.0734, 0.958, 0.8219], ["O", 0.7747, 0.4719, 0.5053], ["Al", 0.0087, 0.5828, 0.8659], ["O", 0.3824, 0.8723, 0.9832], ["O", 0.3442, 0.5385, 0.5672], ["O", 0.225, 0.1073, 0.8711], ["O", 0.7175, 0.6919, 0.6433], ["Ta", 0.7016, 0.1981, 0.8292], ["O", 0.6845, 0.3572, 0.7997], ["O", 0.3182, 0.3852, 0.8545], ["O", 0.0522, 0.5464, 0.5139], ["O", 0.9453, 0.2483, 0.6384], ["O", 0.009, 0.7441, 0.8682], ["Ta", 0.7113, 0.8977, 0.8602], ["O", 0.6008, 0.7397, 0.8771], ["O", 0.5377, 0.4304, 0.4729], ["O", 0.5142, 0.6476, 0.4384], ["O", 0.7854, 0.9299, 0.6508], ["Al", 0.9671, 0.8267, 0.9125], ["O", 0.5692, 0.8685, 0.6041], ["O", 0.7856, 0.8282, 0.5678], ["O", 0.8409, 0.305, 0.8437], ["O", 0.7005, 0.4543, 0.6395], ["O", 0.8907, 0.3675, 0.9823], ["Ta", 0.0607, 0.5902, 0.7659], ["Al", 0.4569, 0.4597, 0.5927], ["Al", 0.8673, 0.5079, 0.7141], ["O", 0.1552, 0.5532, 0.8761], ["Al", 0.9919, 0.8233, 0.8216], ["O", 0.5161, 0.5913, 0.7223], ["O", 0.899, 0.4287, 0.5736], ["O", 0.3776, 0.4798, 0.4117], ["Ta", 0.3058, 0.5072, 0.8925], ["O", 0.7145, 0.7912, 0.4711], ["O", 0.7272, 0.1148, 0.701], ["Ta", 0.5705, 0.2382, 0.5751], ["O", 0.5146, 0.7634, 0.6765], ["O", 0.9873, 0.2697, 0.5144], ["O", 0.612, 0.1336, 0.7859], ["O", 0.5178, 0.9716, 0.7312], ["O", 0.8157, 0.8352, 0.8991], ["O", 0.1542, 0.5531, 0.6283], ["O", 0.4269, 0.1677, 0.711], ["O", 0.183, 0.1537, 0.6105], ["O", 0.9265, 0.4771, 0.6653], ["Ta", 0.6031, 0.6012, 0.9185], ["Al", 0.6609, 0.1156, 0.4902], ["O", 0.513, 0.0807, 0.5758], ["O", 0.0326, 0.0829, 0.4505], ["Ta", 0.4979, 0.7852, 0.7338], ["Al", 0.444, 0.8512, 0.6386], ["Ta", 0.2311, 0.0058, 0.8261], ["O", 0.2937, 0.0512, 0.7773], ["O", 0.6621, 0.7836, 0.7456], ["Al", 0.9431, 0.143, 0.4889], ["O", 0.7195, 0.5365, 0.9538], ["O", 0.452, 0.7085, 0.7872], ["Al", 0.2872, 0.3959, 0.8018], ["Al", 0.097, 0.6985, 0.5077], ["O", 0.9634, 0.1571, 0.7283], ["O", 0.5486, 0.7176, 0.9588], ["Ta", 0.5844, 0.1426, 0.7301], ["O", 0.4807, 0.9033, 0.4477], ["O", 0.3735, 0.3535, 0.9922], ["O", 0.5989, 0.2273, 0.5185], ["O", 0.433, 0.4282, 0.7819], ["Ta", 0.8351, 0.3678, 0.62], ["O", 0.7122, 0.5026, 0.7133], ["O", 0.19, 0.1249, 0.7042], ["O", 0.7235, 0.2448, 0.6008], ["O", 0.5972, 0.2132, 0.8705], ["O", 0.5846, 0.6375, 0.5156], ["Ta", 0.7826, 0.4772, 0.8311], ["Ta", 0.2441, 0.6469, 0.5928], ["O", 0.01, 0.0174, 0.6609], ["Ta", 0.116, 0.1113, 0.919], ["O", 0.7899, 0.2379, 0.9188], ["Al", 0.5467, 0.9414, 0.5561], ["Ta", 0.8656, 0.01, 0.6915], ["O", 0.0401, 0.2471, 0.8956], ["Ta", 0.5403, 0.7649, 0.4835], ["O", 0.3829, 0.6444, 0.8691], ["O", 0.9416, 0.553, 0.8165], ["O", 0.9712, 0.4134, 0.7454], ["O", 0.1887, 0.5159, 0.7913], ["Ta", 0.4598, 0.7695, 0.8382], ["O", 0.1251, 0.337, 0.6842], ["Al", 0.6216, 0.4829, 0.5141], ["O", 0.3271, 0.8769, 0.8439], ["O", 0.957, 0.7753, 0.5038], ["O", 0.9065, 0.4796, 0.8867], ["O", 0.5756, 0.8901, 0.8233], ["O", 0.0487, 0.1796, 0.9699], ["Al", 0.9047, 0.3214, 0.8941], ["O", 0.0979, 0.6033, 0.4314], ["Ta", 0.6144, 0.5835, 0.6679]]}, "definitions": "The barrier for holes is the channel's valence edge less the insulator's, and that for electrons is the insulator's conduction edge less the channel's. By our own rule, the glass's valence edge passes over one filled level for every 20 anions, which in oxides usually puts it 0.2 to 0.7 eV under the highest, and with nitrogen can put it further. Its conduction edge passes over up to as many empty levels that are spread over fewer than ten atoms.", "run_times": ["r²SCAN and HSE06 on the channel's crystal in our DFT code (8 atoms): 40 s on 16 vCPUs (AMD EPYC).", "melt, quench and vibrations of the glass with PET-MAD, 6 runs (105 atoms): 1,544 to 1,998 s each on 4 vCPUs (AMD EPYC, Intel Xeon).", "r²SCAN relaxation of the glass in our DFT code, 6 runs (105 atoms): 143 to 488 s each on 16 vCPUs (AMD EPYC).", "levels of the glass in our DFT code, once with HSE06 and twice with dielectric-dependent PBE0, 6 runs (105 atoms): 181 to 343 s each on 16 vCPUs (AMD EPYC).", "melt and quench of the insulator on the channel with PET-MAD, 10 runs (228 atoms): 685 to 3,094 s each on 16 vCPUs (AMD EPYC, Intel Xeon).", "r²SCAN relaxation of the stack in our DFT code, 10 runs (228 atoms): 155 to 822 s each on 16 vCPUs (AMD EPYC, Intel Xeon)."]}